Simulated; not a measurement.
{"formula": "SrCrSi4O10", "space_group": "P4/ncc", "property": "vacancy", "of": {"defect": "Sr vacancy", "charge": 0}, "method": {"name": "r²SCAN+U (U = 1 eV on Cr) supercell, relaxed in a fixed cell", "program": "dft", "known_error": ""}, "notes": ["It is in an antiferromagnetic supercell of 128 atoms that repeats every 10.6 Å.", "In the compound the chemical potential of Sr is at most its element's, and wherever it is lower, the vacancy costs less by as much.", "Only the neutral defect was calculated, though in a crystal with a gap a charged one may cost less.", "The remaining notes are on the crystal's structure and ground state.", "In our tests on oxides, the gap in r²SCAN with a U missed measured ones by 0.5 eV on average, and was about as often too wide as too narrow.", "r²SCAN+U can choose the wrong magnetic order, or give one to a crystal that really has none."], "caution": "Some of these results are doubtful; see the notes after them.", "values": {"formation_energy_with_its_atom_put_in_its_element_eV": 7.99, "element_as": "fcc Sr (space group Fm-3m, ferromagnetic in r²SCAN, unlike the real metal; the moments lower that metal by about 8 meV per Sr atom)", "change_of_net_moment_muB": 0.0}, "structure": {"origin_choice": 2, "cell": {"a": 7.469, "c": 15.612}, "sites": [["Sr", "4b", 0.75, 0.25, 0], ["Cr", "4c", 0.25, 0.25, 0.0859], ["Si", "16g", 0.0089, 0.0731, 0.3494], ["O", "8f", 0.5365, 0.4635, 0.25], ["O", "16g", 0.0018, 0.2114, 0.8685], ["O", "16g", 0.0105, 0.1318, 0.0858]], "relaxed_in": "r²SCAN+U (U = 1 eV on Cr)", "starting_structure": "a measured one from the Crystallography Open Database"}, "ground_state": {"method": "r²SCAN+U", "program": "dft", "energy_above_hull_meV_per_atom": 3, "magnetic_order": "antiferromagnetic", "kind_of_order_is_decided_in_this_method": false}, "notes_on_the_results": {"notes": ["Those differ slightly, which adds to the error of any difference between the runs, and can by itself fail a check.", "Relaxing moves the nearest atoms: 8 O by 0.04 to 0.31 Å outwards.", "The crystal's gap in r²SCAN+U is 3.23 eV, and the vacancy leaves 2.0 empty states about 0.1 eV above the valence band. Its filled levels lie up to about 0.1 eV above the valence band.", "If Sr's charge in the crystal is +2, as was assumed, its vacancy leaves two holes. A U can hold them on single atoms, so relaxations were started with them on chosen atoms, and with none chosen. In the lowest, they go partly to 4 Cr at 4.0 Å from the empty site. The moment within those atoms' spheres is 2.6 μB, against 3.0 in the crystal. Every start ended in that state. No start put a lone hole on a single anion. Other placements may be lower.", "A learned potential (PET-OMat) gave DFT its first guess, and found no other low minimum by pushing the atoms around this vacancy. Two further starting structures for DFT had a new bond between two of the vacancy's anions. Those gave no clearly lower form.", "The remaining notes are on the crystal's structure and ground state.", "The lowest calculated mixture of competing phases rests on the fitted energy of Cr, with which that metal's compounds are usually off by 0.1 eV for each of its atoms, and seldom by over 0.3. Alloys and other metal-rich compounds of Cr are left out in r²SCAN+U, and one of them might lower the mixture.", "The magnetic order is undecided, since the lowest states are too close to rank with confidence.", "The gap depends on the order: in r²SCAN+U and on the same k-points, another state, with a net moment of 2.0 μB per formula unit, has a gap that is 0.13 eV narrower."]}, "run_times": {"this_property": ["The learned potential PET-OMat, relaxations of a supercell with a vacancy (127 atoms, 1 defect position): 5.3 min on 16 vCPUs (Intel Xeon).", "r²SCAN+U relaxation in a fixed cell, 9 runs (4 k-points, spin-polarised): from 43 s (128 atoms, 6 steps) to 7.5 min (127 atoms, 11 steps) on 16 vCPUs, summing to 37 min.", "r²SCAN+U single point, 3 runs (spin-polarised): from 9 s (64 atoms, 8 k-points) to 1.8 min (127 atoms, 8 k-points) on 16 vCPUs, summing to 2.7 min.", "r²SCAN+U relaxation in a fixed cell (127 atoms, 4 k-points, spin-polarised, 9 steps): 62 min on 16 vCPUs (Intel Xeon).", "Together these used 29 vCPU-hours.", "Its runs, timed or not, include those on the perfect crystal, but not any shared ones behind its element's energy."]}}